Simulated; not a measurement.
{"formula": "ScGaAl2O6", "space_group": "C2/c", "property": "band gap under pressure", "method": {"name": "r²SCAN, from cells of slightly less and more volume with the shape and atoms relaxed, at 0 K", "program": "dft", "known_error": "In our tests of r²SCAN on nine mostly stiff crystals without moments, the gap's dE/d ln V was on average 1.0 eV from the measured one and its dE/dP 7 meV per GPa, though a soft crystal's error per GPa can be many times that."}, "notes": ["The remaining notes are on the crystal's structure and ground state.", "The gap in r²SCAN is typically 20 to 30% too narrow, by our tests."], "structure": {"cell": {"a": 9.406, "b": 8.906, "c": 5.142, "beta": 99.63}, "sites": [["Sc", "4e", 0, 0.0984, 0.25], ["Ga", "4e", 0, 0.7178, 0.25], ["Al", "8f", 0.19, 0.4106, 0.2968], ["O", "8f", 0.1105, 0.2637, 0.0979], ["O", "8f", 0.1184, 0.0947, 0.6336], ["O", "8f", 0.1367, 0.4226, 0.6148]], "relaxed_in": "r²SCAN", "starting_structure": "a calculated one from the Alexandria database"}, "values": {"gap_slope_with_pressure_meV_per_GPa": 37.2, "gap_slope_with_log_volume_eV": -6.66, "least_direct_gap_slope_with_log_volume_eV": -6.77, "hydrostatic_bulk_modulus_GPa": 179}, "ground_state": {"method": "r²SCAN", "program": "dft", "energy_above_hull_meV_per_atom": 64, "band_gap_eV": 4.55, "magnetic_order": "none"}, "notes_on_the_results": {"notes": ["With 2% less and more volume (steps of 0.02 in ln V), and the shape and atoms relaxed, the pressure changes by +3.75 and −3.41 GPa, which is a bulk modulus of 179 GPa. Each 1% of volume changes a by 0.41%, b by 0.41% and c by 0.20%, and the angles too.", "The r²SCAN gap changes by +133 meV when squeezed and by −133 meV when stretched, so dE/d ln V is −6.66 eV and dE/dP is 37.2 meV per GPa.", "The least direct gap changes by +135 meV when squeezed and by −136 meV when stretched, so its dE/d ln V is −6.77 eV and its dE/dP is 37.8 meV per GPa."]}, "run_times": {"this_property": ["r²SCAN relaxation in a fixed cell, 7 runs (20 atoms, 196 k-points): from 13 s (2 steps) to 24 s (5 steps) on 16 vCPUs (AMD EPYC), summing to 2.1 min.", "r²SCAN single point with band energies, 3 runs (20 atoms, 48 k-points): from 5 s (bands at 51 k-points) to 8 s (bands at 59 k-points) on 16 vCPUs (AMD EPYC), summing to 20 s.", "Together these used 39 vCPU-minutes."]}}